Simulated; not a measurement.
{"formula": "Hg2P2Se6", "space_group": "C2/c", "property": "electric field gradients and quadrupole couplings", "method": {"name": "r²SCAN+rVV10", "program": "dft", "known_error": "These runs use's own PAW data, which differ from the ground state's."}, "notes": ["The gradients are for atoms at rest. Vzz is the tensor's principal value of largest size. A coupling is the size of eQVzz/h, for the isotope's tabulated quadrupole moment Q (Stone, IAEA, INDC(NDS)-0833, 2021). A site's number counts its element's sites in the structure's order.", "Spin–orbit coupling is left out, which can move the gradients at and beside Hg. In our tests it moved some heavy elements' by next to nothing, and Bi's in Bi₂Se₃ by over half.", "We haven't compared a gradient at Hg with measurement, so the known error doesn't cover it.", "The remaining notes are on the crystal's structure and ground state.", "The gap in r²SCAN+rVV10 is typically 20 to 30% too narrow, by our tests."], "caution": "Some of these results are doubtful; see the notes after them.", "values": {"sites": {"Hg": {"Vzz_1e21_V_per_m2": -21.1, "asymmetry": 0.91, "Vzz_axis": "towards a neighbouring Se", "isotope": "201Hg", "quadrupole_coupling_size_MHz": 197, "highest_NQR_line_MHz": 111}, "P": {"Vzz_1e21_V_per_m2": -0.86, "asymmetry": 0.62}, "Se1": {"Vzz_1e21_V_per_m2": -41.2, "asymmetry": 0.95}, "Se2": {"Vzz_1e21_V_per_m2": 39.1, "asymmetry": 0.4}, "Se3": {"Vzz_1e21_V_per_m2": 43.1, "asymmetry": 0.76}}}, "structure": {"cell": {"a": 6.572, "b": 11.445, "c": 13.691, "beta": 98.28}, "sites": [["Hg", "8f", 0.1765, 0.0918, 0.4393], ["P", "8f", 0.206, 0.2339, 0.9168], ["Se", "8f", 0.1188, 0.4186, 0.1227], ["Se", "8f", 0.1279, 0.1996, 0.6124], ["Se", "8f", 0.2142, 0.1096, 0.1583]], "relaxed_in": "r²SCAN+rVV10", "starting_structure": "a measured one from the Crystallography Open Database"}, "ground_state": {"method": "r²SCAN+rVV10", "program": "dft", "energy_above_hull_meV_per_atom": 0, "magnetic_order": "none"}, "notes_on_the_results": {"notes": ["Where the asymmetry is near 1, Vzz's sign and axis say little."]}, "run_times": {"this_property": ["r²SCAN+rVV10 single point with electric field gradients (20 atoms, 105 k-points): 50 s on 4 vCPUs (Intel Xeon)."]}}